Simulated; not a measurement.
{"formula": "Sr2ScAlSe5", "space_group": "Cmc2_1", "property": "band gap", "method": {"name": "HSE06, without phonons or spin–orbit coupling, but for the values that name the coupling", "program": "dft", "known_error": "In our tests on 150 semiconductors to which it gave 1 to 4 eV, HSE06 missed the measured gap by 0.3 eV on average, and was up to about 1 eV too narrow in ionic ones."}, "notes": ["The change that spin–orbit coupling makes to the gap is from HSE06 made self-consistent with it.", "In our tests on 16 gaps under 4 eV, HSE06 with the coupling was 0.2 eV narrower than measured on average, and it can be 1 eV narrower in an ionic crystal.", "Coordinates of k are in the reciprocal axes of the conventional cell."], "values": {"band_gap_eV": 2.41, "gap_type": "indirect", "valence_top_at": "Γ", "conduction_bottom_at": "zone-boundary point k = (0, 1, 0)", "least_direct_gap_eV": 2.55, "least_direct_gap_at": "Γ", "band_gap_with_spin_orbit_eV": 2.29, "least_direct_gap_with_spin_orbit_eV": 2.43}, "structure": {"cell": {"a": 4.011, "b": 18.036, "c": 12.73}, "sites": [["Sr", "4a", 0, 0.1182, 0], ["Sr", "4a", 0, 0.1286, 0.362], ["Sc", "4a", 0, 0.2091, 0.6562], ["Al", "4a", 0, 0.4389, 0.2502], ["Se", "4a", 0, 0.0487, 0.6433], ["Se", "4a", 0, 0.2924, 0.0167], ["Se", "4a", 0, 0.311, 0.3075], ["Se", "4a", 0, 0.3525, 0.6781], ["Se", "4a", 0, 0.5011, 0.4104]], "relaxed_in": "r²SCAN+rVV10", "starting_structure": "a calculated one from the Alexandria database"}, "ground_state": {"method": "r²SCAN+rVV10", "program": "dft", "energy_above_hull_meV_per_atom": 7, "band_gap_eV": 1.85, "magnetic_order": "none"}, "run_times": {"this_property": ["HSE06 single point with band energies, 2 runs (18 atoms, bands at 2 k-points): 31 s (10 k-points) and 50 s (20 k-points) on 16 vCPUs (AMD EPYC).", "r²SCAN+SOC single point with band energies (18 atoms, 20 k-points, with a search for the band edges over many further k-points): 65 s on 16 vCPUs (AMD EPYC).", "HSE06+SOC single point with band energies (18 atoms, 10 k-points, bands at 1 k-point): 2.0 min on 32 vCPUs (AMD EPYC).", "r²SCAN single point, 2 runs (18 atoms): 20 s (20 k-points) and 54 s (80 k-points) on 4 vCPUs (AMD EPYC).", "r²SCAN single point with band energies (18 atoms, 20 k-points, bands at 48 k-points): 24 s on 16 vCPUs (AMD EPYC).", "r²SCAN single point with band energies, 2 runs (18 atoms, 20 k-points, bands at 8 k-points): 28 to 31 s each on 4 vCPUs (AMD EPYC).", "Together these used 2.0 vCPU-hours."]}}